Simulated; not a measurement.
{"what": "One Ar atom of 50 eV hits Ge(100)-(2×1), with one Cl on each dimer atom, along the normal, as an ion from a plasma would", "aimed_at": "a point 0.1 Å from the highest atom, which is Cl", "series": "Other records change one of the energy, the projectile, the angle, the aim and the surface.", "method": "Born–Oppenheimer dynamics on r²SCAN forces from plane-wave PAW DFT in VASP, at a cutoff of 400 eV, with the PAW files Ge_d, H_GW, Cl_h and Ar_GW, the Γ point, Gaussian smearing of 0.08 eV and no dipole correction. Our script moved the atoms by velocity Verlet, with a varying time step. The slab was relaxed in r²SCAN, to forces of 0.04 eV/Å, and starts at rest, with no thermal or zero-point motion. The Ar arrives as a neutral atom with 50 eV far from the surface, and stands for an ion that has been neutralised on its way in. The atoms at the slab's back are on weak springs, with friction and a mass of at least 16 daltons, so that they take up the shock as a deep solid would. Atoms over 6.4 Å to the side of the first contact have a weaker friction, which takes up what would have spread sideways, unless the projectile has touched them or they're off their sites. Spin-polarised states are tried as atoms come loose. They're also tried every 70 steps while a bond is broken. From 198 fs on, up to 32 more trials come every four steps while a recoil of B, C, N, O, S, Se, Mo or W that has been torn from its bonds has no moment, or has come back with a high spin (when a lower one is tried), and up to 20 of them every ten steps while a bond is broken and there's no spin. A torn recoil counts as loose. If a trial's state is lower, and the atom or group that gains the moment is loose, that gets the difference back as motion, having been pulled back by too high a state. Otherwise the difference is lost. Whatever comes clear of the slab is taken out of the cell, and its energy is corrected for the rest of its way by calculating it and the slab apart. The run ends 60 fs after the last atom had 1 eV or was on its way out, or at a limit of time or steps. It goes on for up to 510 fs after the hardest collision while a halogen, or a projectile heavier than He, is driven in and most of the energy is potential, since it may then rebound. If a bond has changed, an atom other than H is over 2 Å from its place, or the slab has gained or lost an atom, it's then relaxed with its back held, which is a sudden quench.", "surface": "The slab was cut from the bulk crystal, with 7 atomic layers and an H-capped back. The lowest 2 layers and their H are held. For this impact it was repeated sideways, to 2 times the area and thickened by 2.8 Å of its crystal. The cell is Ge₁₄₄Cl₁₆H₃₂, over 256 Å², and 14.1 Å thick. Here only 64 atoms count as its back, and the rest are free.", "known_errors": "This is one trajectory, and no yield or mean. The first collision changes smoothly with the aim and the energy, but what leaves and what damage stays can change wholly with a shift of a few tenths of an Å, as a real surface's vibrations would bring. The surface is undamaged, where one under a plasma is soon disordered. The electrons stay in their ground state, so an ion's neutralisation energy and any heating of the electrons are left out. The usual cells' sizes and frictions were tested with the learned potential NEP89 and a ZBL repulsion, on 780 impacts of Ar at 25 to 75 eV on 13 surfaces, against cells of about 800 to 1,500 atoms, which for the amorphous ones were wider but no deeper. The projectile's fate was the same in 97%, and the energy that it kept differed by a mean 0.4% of the impact's. Where either cell lost an atom off its top, both lost as many in about 70%. The counts of broken bonds differed by 28% of their mean. This sort of impact hasn't been checked against measurements.", "depths": "Depths count down from the host's top, which is the highest atom of its own elements in the slab at rest, outside any loose molecule, and are negative above that. Bonds are judged by distance.", "first_atoms_near_the_line_of_flight_in_r²SCAN": [{"atom": "Cl", "depth_Å": -2.02, "off_the_line_by_Å": 0.1, "bonded_to": "1 Ge", "its_shortest_bond_Å": 2.16, "Bader_charge_e": -0.51}, {"atom": "Ge", "depth_Å": 0.0, "off_the_line_by_Å": 0.69, "bonded_to": "3 Ge and 1 Cl", "its_shortest_bond_Å": 2.16, "Bader_charge_e": 0.51}, {"atom": "Ge", "depth_Å": 1.25, "off_the_line_by_Å": 1.91, "bonded_to": "4 Ge", "its_shortest_bond_Å": 2.45}, {"atom": "Ge", "depth_Å": 4.17, "off_the_line_by_Å": 1.96, "bonded_to": "4 Ge", "its_shortest_bond_Å": 2.42}], "outcome_in_r²SCAN": "The Ar is reflected, and keeps 0.74 eV (1.5% of its energy). Knocked off the top: GeCl₂. Once relaxed, atoms of the slab that have moved by over 1 Å: 8 Ge and 6 Cl (the deepest began 5.5 Å beneath the host's top). The furthest move is 6.34 Å. Bonds between its remaining atoms that are broken: 11 Ge–Ge and 1 Ge–Cl. New ones: 20 Ge–Ge and 2 Ge–Cl (2.19 to 3.00 Å).", "the_trajectory_in_r²SCAN": {"fs": 534, "steps": 219, "the_projectile's_greatest_depth_Å": -2.93, "its_closest_approaches_Å": {"Cl": 1.33, "Ge": 3.08}, "falls_to_a_lower_electronic_state": ["0.10 eV at 92 fs", "0.01 eV at 303 fs", "0.03 eV at 516 fs"], "what_came_clear": [{"what": "Ar", "through": "the top", "clear_after_fs": 231, "kinetic_energy_far_away_eV": 0.74, "degrees_from_the_normal": 43, "turned_by_degrees": 137, "cost_of_the_rest_of_its_way_when_taken_out_eV": 0.01}, {"what": "GeCl₂", "through": "the top", "clear_after_fs": 438, "from_depths_Å": [0.0, -2.0, -2.0], "kinetic_energy_far_away_eV": 2.18, "degrees_from_the_normal": 19, "cost_of_the_rest_of_its_way_when_taken_out_eV": 0.04, "kinetic_energy_of_spinning_and_vibrating_then_eV": 0.34}], "greatest_kinetic_energy_of_one_of_the_slab's_atoms_eV": {"Ge": {"in_the_trajectory": 20.46, "from_a_head-on_collision_of_two_free_atoms": 45.79}, "Cl": {"in_the_trajectory": 29.1, "from_a_head-on_collision_of_two_free_atoms": 49.82}}, "where_the_energy_is_at_the_end_eV": {"the_motion_of_all_that_left": 3.26, "the_motion_of_all_that_stayed": 9.9, "potential_energy": 24.85, "taken_up_by_friction": 11.82, "lost_in_changes_of_electronic_state": 0.16, "lost_by_the_total's_error": -0.01}, "some_steps": {"columns": ["fs", "the projectile's depth, Å", "its kinetic energy, eV", "its nearest atom, Å", "the slab's kinetic energy, eV", "the potential energy, eV"], "rows": [[0.8, -5.7, 50.01, "Cl 3.68", 0.0, -0.01], [5.0, -5.05, 49.94, "Cl 3.03", 0.0, 0.07], [9.2, -4.4, 48.95, "Cl 2.38", 0.01, 1.04], [13.5, -3.75, 42.29, "Cl 1.76", 0.29, 7.39], [18.7, -3.13, 13.12, "Cl 1.33", 10.48, 26.67], [20.0, -3.05, 6.69, "Cl 1.36", 17.65, 25.81], [51.4, -3.19, 0.8, "Cl 3.64", 41.28, 7.87], [84.5, -3.58, 0.76, "Cl 3.38", 33.47, 15.78], [117.4, -3.99, 0.74, "Cl 3.26", 23.14, 25.75], [150.4, -4.42, 0.74, "Cl 3.37", 17.8, 30.36], [183.4, -4.87, 0.75, "Cl 3.62", 15.74, 31.02], [216.4, -5.33, 0.75, "Cl 3.94", 14.85, 30.76], [258.4, null, null, null, 13.55, 30.6], [510.4, null, null, null, 9.91, 25.27]]}}, "the_hardest_collision": {"about": "The step with the greatest force on the projectile, before anything had left. Its potential energy counts from the slab at rest and the projectile far away, and is a single point in each method on r²SCAN's structures. ", "fs": 18.7, "depth_Å": -3.13, "nearest_atom": "Cl", "distance_Å": 1.33, "r²SCAN_force_eV_per_Å": 81.4, "the_projectile's_kinetic_energy_eV": 13.12, "potential_energy_eV": {"r²SCAN": 26.67, "r²SCAN+rVV10": 26.55, "PBEsol": 25.61, "RPBE": 26.76}, "the_methods'_spread": "1.15 eV, which is 2% of the impact's energy"}, "afterwards": {"about": "The slab was relaxed in r²SCAN to forces of 0.07 eV/Å, which can leave a few tenths of an eV of strain. The lasting energy is that of this slab, and of each atom or group that was taken out, relaxed and at rest, over the untouched slab's and the free projectile's. The other methods' are single points on r²SCAN's structures. One k-point couples the damage to its periodic images, so each method's value includes +1.23 eV, by which a shifted 2×2 mesh changes r²SCAN's on the same structures.", "lasting_energy_eV (negative is downhill)": {"r²SCAN": 15.17, "r²SCAN+rVV10": 15.46, "PBEsol": 12.62, "RPBE": 11.46}, "methods_on_its_sign": "they agree", "starting_places_with_no_like_atom_within_1_Å": "9 Ge and 8 Cl", "the_furthest_moves_of_over_1_Å": ["Cl from -0.10 -0.03 2.02 to -6.10 -0.10 -0.02", "Ge from -4.41 1.45 -1.25 to -7.09 -1.31 -4.18", "Ge from 0.42 -0.55 0.00 to 2.27 -2.47 -3.57", "Ge from -6.27 0.49 0.00 to -9.03 1.66 2.98", "Cl from 2.73 -8.52 2.03 to 1.17 -7.19 1.09", "Cl from -5.75 -0.03 2.03 to -7.49 0.14 3.29", "Cl from 5.56 -5.69 2.03 to 4.12 -4.51 1.29", "Ge from 1.32 -1.45 -4.17 to 0.08 -0.68 -3.16", "Ge from -4.34 4.21 -4.17 to -5.32 5.00 -3.48", "Cl from 2.73 -2.85 2.03 to 2.00 -1.87 2.33"]}, "tests": [{"test": "The whole impact again in PBEsol, on the slab relaxed in that at the same lattice", "outcome": "The Ar is reflected, and keeps 0.68 eV (1.4% of its energy). Knocked off the top: GeCl₂. Once relaxed, atoms of the slab that have moved by over 1 Å: 8 Ge and 4 Cl (the deepest began 5.5 Å beneath the host's top). The furthest move is 6.41 Å. Bonds between its remaining atoms that are broken: 12 Ge–Ge and 1 Ge–Cl. New ones: 19 Ge–Ge and 4 Ge–Cl (2.39 to 2.98 Å).", "the_projectile's_greatest_depth_Å": -2.93, "the_fastest_recoil_eV": 30.05}, {"test": "The whole impact again in RPBE, on the slab relaxed in that at the same lattice", "outcome": "The Ar is reflected, and keeps 0.93 eV (1.9% of its energy). Knocked off the top: GeCl₂. Once relaxed, atoms of the slab that have moved by over 1 Å: 11 Ge and 6 Cl (the deepest began 5.7 Å beneath the host's top), of which 2 took a like atom's place. The furthest move is 8.03 Å. Bonds between its remaining atoms that are broken: 16 Ge–Ge and 1 Ge–Cl. New ones: 20 Ge–Ge and 2 Ge–Cl (2.37 to 2.96 Å).", "the_projectile's_greatest_depth_Å": -2.91, "the_fastest_recoil_eV": 32.3}], "starting_structure": {"about": "36 atoms at and beneath the first contact, relaxed in r²SCAN. All places are in Cartesian Å, with x and y from the aim, and z from the host's top. The line of flight crosses x = y = 0 at z = 2.02.", "cell": [[11.313, 11.313, 0.0], [-11.313, 11.313, 0.0], [0.0, 0.0, 28.1]], "r²SCAN_gap_on_these_k-points_eV": 1.06, "atoms": ["Cl -0.10 -0.03 2.02", "Cl 2.73 2.79 2.03", "Cl 2.73 -2.85 2.03", "Cl -2.93 2.80 2.03", "Cl -2.92 -2.86 2.03", "Cl 5.56 -0.03 2.03", "Cl -0.10 5.63 2.03", "Cl -0.10 -5.69 2.03", "Cl -5.75 -0.03 2.03", "Ge 0.42 -0.55 0.00", "Ge 2.21 -2.34 0.00", "Ge 3.25 2.28 0.00", "Ge -2.41 -3.38 0.00", "Ge -3.45 3.32 0.00", "Ge 5.04 0.49 0.00", "Ge -0.62 -5.17 0.00", "Ge -0.62 6.14 0.00", "Ge 1.38 1.32 -1.25", "Ge -1.45 -1.50 -1.25", "Ge 4.08 -1.38 -1.25", "Ge 1.25 -4.21 -1.25", "Ge -1.58 4.27 -1.25", "Ge -4.41 1.45 -1.25", "Ge 4.20 4.15 -1.25", "Ge -4.28 -4.33 -1.25", "Ge -0.10 2.80 -2.56", "Ge -2.93 -0.03 -2.56", "Ge 2.73 -0.03 -2.80", "Ge -0.10 -2.86 -2.79", "Ge -1.51 1.38 -4.01", "Ge 1.31 4.21 -4.01", "Ge -4.34 -1.44 -4.01", "Ge 1.32 -1.45 -4.17", "Ge 4.15 1.38 -4.17", "Ge -1.51 -4.27 -4.17", "Ge -0.12 -0.01 -5.50"]}, "run_times": ["r²SCAN relaxation in VASP (192 atoms): 2,126 s on 32 vCPUs (Intel Xeon).", "single points of a free atom or molecule in VASP, in several spin states (r²SCAN), 2 runs (1 to 3 atoms): 32 to 57 s each on 16 vCPUs (AMD EPYC, Intel Xeon).", "a leg of a r²SCAN trajectory in VASP, 16 runs (193 atoms): 3,582 to 20,830 s each on 32 vCPUs (AMD EPYC, Intel Xeon).", "single points in VASP (r²SCAN, r²SCAN+rVV10, PBEsol, RPBE), 3 runs (189 to 193 atoms): 1,191 to 1,422 s each on 32 vCPUs (AMD EPYC, Intel Xeon).", "single points of a free atom or molecule in VASP, in several spin states (r²SCAN, r²SCAN+rVV10, PBEsol, RPBE), 2 runs (1 to 3 atoms): 54 to 86 s each on 16 vCPUs (AMD EPYC).", "r²SCAN relaxation in VASP, after an impact (189 atoms): 15,869 s on 32 vCPUs (Intel Xeon).", "r²SCAN relaxation in VASP, after an impact (3 atoms): 249 s on 4 vCPUs (Intel Xeon).", "single point in VASP (r²SCAN), 2 runs (189 to 192 atoms): 2,332 to 3,094 s each on 32 vCPUs (AMD EPYC, Intel Xeon).", "r²SCAN single point in VASP, with Bader's charges by critic2 (192 atoms): 836 s on 32 vCPUs (AMD EPYC).", "PBEsol relaxation in VASP (192 atoms): 2,202 s on 32 vCPUs (AMD EPYC).", "single points of a free atom or molecule in VASP, in several spin states (PBEsol), 2 runs (1 to 3 atoms): 13 to 33 s each on 16 vCPUs (AMD EPYC).", "a leg of a PBEsol trajectory in VASP, 8 runs (193 atoms): 1,653 to 10,163 s each on 32 vCPUs (AMD EPYC, Intel Xeon).", "PBEsol relaxation in VASP, after an impact (189 atoms): 11,673 s on 32 vCPUs (AMD EPYC).", "RPBE relaxation in VASP, 2 runs (192 atoms): 1,520 to 4,675 s each on 32 vCPUs (AMD EPYC).", "single points of a free atom or molecule in VASP, in several spin states (RPBE), 2 runs (1 to 3 atoms): 24 to 28 s each on 16 vCPUs (AMD EPYC, Intel Xeon).", "a leg of a RPBE trajectory in VASP, 8 runs (193 atoms): 3,434 to 10,109 s each on 32 vCPUs (AMD EPYC, Intel Xeon).", "RPBE relaxation in VASP, after an impact (189 atoms): 6,926 s on 32 vCPUs (AMD EPYC)."]}